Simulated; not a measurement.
{"formula": "Sc6CS2", "space_group": "P2_1/c", "property": "magnetic ground state among collinear orders", "method": {"name": "r²SCAN", "program": "dft", "known_error": "On metals with no moment on V to Ni or in an f shell in our tests, it told rightly whether a magnet has a net moment or is an antiferromagnet in 4 of 7, gave moments to 7 of 18 that have no magnetic order, and made weak magnets' moments several times too large. Its competing phases and elements may have used any of our builds. Put on one zero, their energies agreed within 0.13 meV per atom in nine of ten, but about one magnetic run in fifty ended in another state."}, "notes": ["The moments are spins alone, and a site's is that within a sphere whose radius is about 0.4 of its atom's shortest bond.", "A label such as Sc2 counts that element's sites, in the structure's order.", "The polarisation is averaged over about 0.1 eV."], "caution": "Some of these results are doubtful; see the notes after them.", "values": {"magnetic_order": "ferromagnetic", "kind_of_order_is_decided_in_this_method": false, "net_moment_μB_per_formula_unit": 0.68, "magnetisation_T": 0.047, "site_moments_μB": {"Sc2": 0.06, "Sc3": 0.04}, "spin_polarisation_at_fermi_level_percent": 0, "list_of_orders": [{"order": "parallel spins", "energy_meV_per_magnetic_atom": 0}, {"order": "no moments", "energy_meV_per_magnetic_atom": 2.4}]}, "structure": {"cell": {"a": 5.953, "b": 6.445, "c": 10.041, "beta": 119.07}, "sites": [["Sc", "4e", 0.0717, 0.0377, 0.2406], ["Sc", "4e", 0.2185, 0.6943, 0.0728], ["Sc", "4e", 0.3659, 0.1867, 0.0554], ["C", "2a", 0, 0, 0], ["S", "4e", 0.3472, 0.1249, 0.788]], "relaxed_in": "r²SCAN", "starting_structure": "a calculated one from the Alexandria database"}, "ground_state": {"method": "r²SCAN", "program": "dft", "energy_above_hull_meV_per_atom": 85}, "notes_on_the_results": {"notes": ["By their coarse meshes of k-points, the list's energies can be several meV off.", "The magnetic order is undecided, since the lowest states are too close to rank with confidence. One of them has no moments, and the values are for another. The pairs that S bridges at over 140° are Sc–S–Sc at 5.09 Å (144°). DFT often gives a metal weak moments that the real one lacks, so this one's may not be real.", "No state is clearly lower than this one, of those found from eight collinear starts. The list's distances and energies, per magnetic atom, are from rougher runs with fewer k-points, on the structure relaxed from parallel spins. With the two compared states relaxed and with the full k-points, the best other state lies 0.7 meV per magnetic atom higher. Most of the moment lies outside the spheres of the atoms that count as magnetic, so these energies aren't couplings between those atoms' spins. One rougher run, whose opposed spins are slight within the atomic spheres, ended 0.4 meV per magnetic atom above parallel spins, and isn't counted among the other states. The atoms that count as magnetic here are 2/3 of the Sc."]}}